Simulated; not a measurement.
{"formula": "Ag3AsSe3", "space_group": "R3c", "property": "surface energy and band edges", "of": {"face": "(0 1 -1 2)", "terminations": ["Ag, with As at 0.67 Å beneath it as cut", "Ag, with Se at 0.58 Å beneath it as cut"]}, "method": {"name": "r²SCAN on a slab", "program": "dft"}, "notes": ["The cut breaks 4.9 Ag–Se (2.56 to 2.58 Å) bonds per nm², besides 4.9 Ag–Ag (3.24 Å) and 4.9 Ag–Se (3.43 Å) contacts, for the two new faces together.", "The slab's two sides differ, so its energy and stress are their means, and any pair of numbers is in the order of the terminations.", "The slab is bare and stoichiometric. A learned potential (PET-OMat) chose its cut.", "The remaining notes are on the crystal's structure and ground state.", "A real form can lie above another if it is made at high pressure or temperature. DFT can also misrank two forms, as r²SCAN puts rutile above anatase, and hcp Co above bcc.", "r²SCAN puts Cu's and Ag's filled d levels too high, so such a compound's gap is typically 0.6 to 1.1 eV too narrow, and can close."], "caution": "Some of these results are doubtful; see the notes after them.", "structure": {"cell": {"a": 11.389, "c": 8.957}, "sites": [["Ag", "18b", 0.0306, 0.4071, 0], ["As", "6a", 0, 0, 0.1219], ["Se", "18b", 0.2132, 0.4517, 0.6569]], "relaxed_in": "r²SCAN", "starting_structure": "a measured one from the Crystallography Open Database", "slab": {"atoms": 70, "thickness_A": 20.4, "surface_cell": {"a": 7.22, "b": 11.39, "gamma": 90.0}}}, "values": {"mean_surface_energy_J_per_m2": null, "ionisation_energy_eV": null, "electron_affinity_eV": null}, "ground_state": {"method": "r²SCAN", "program": "dft", "energy_above_hull_meV_per_atom": 18, "magnetic_order": "none"}, "notes_on_the_results": {"notes": ["As cut, the slab has an electric field inside, from a polar cut or from charge that passes between its sides, and it wasn't relaxed. Another termination of this face needn't have one. Such a field tilts a slab's levels, and makes its energy depend on its thickness. So its figures are unreliable, and none is given as a value.", "The remaining notes are on the crystal's structure and ground state.", "The crystal lies 18 meV per atom above another structure of this formula, in space group Pnma."], "on_the_method": {"known_error": "None applies, since it gives no value."}}, "run_times": {"this_property": ["The learned potential PET-OMat, first guess at the structure, which DFT may not use (14 atoms): 10 s on 4 vCPUs (AMD EPYC).", "The learned potential PET-OMat, screening and relaxations of candidate slabs, 5 runs (at most 128 atoms): from 1.9 min (1 face) to 11 min (12 faces) on 16 vCPUs, summing to 21 min.", "r²SCAN single point, 8 runs (cell with vacuum): from 24 s (28 atoms, 16 k-points) to 88 s (84 atoms, 6 k-points) on 16 vCPUs (Intel Xeon), summing to 7.4 min.", "r²SCAN single point, 7 runs: from 25 s (14 atoms, 36 k-points) to 82 s (14 atoms, 96 k-points) on 4 vCPUs (Intel Xeon), summing to 5.5 min.", "r²SCAN single point, 2 runs (14 atoms): 11 s (36 k-points) and 39 s (45 k-points) on 4 vCPUs.", "r²SCAN relaxation in a fixed cell, 4 runs (cell with vacuum): from 25 s (28 atoms, 6 k-points, 6 steps) to 4.3 min (42 atoms, 12 k-points, 12 steps) on 16 vCPUs (Intel Xeon), summing to 6.1 min.", "r²SCAN single point with band energies, 2 runs (42 atoms, bands at 20 k-points, cell with vacuum): 92 s (9 k-points) and 1.8 min (16 k-points) on 16 vCPUs (Intel Xeon).", "r²SCAN single point with band energies, 2 runs (14 atoms, bands at 1 k-point): 15 s (3×3×3 k-mesh) and 22 s (54 k-points) on 4 vCPUs (Intel Xeon).", "HSE06 single point with band energies (14 atoms, 54 k-points, bands at 4 k-points): 86 s on 16 vCPUs (AMD EPYC).", "HSE06 single point, 2 runs (28 atoms, cell with vacuum): 53 s (4 k-points) and 2.0 min (6 k-points) on 16 vCPUs (Intel Xeon).", "Together these used 12 vCPU-hours.", "These runs were for 7 cuts of its faces together."]}}